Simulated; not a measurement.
{"formula": "RbCeNiS3", "space_group": "Cmcm", "property": "band gap", "method": {"name": "HSE06, without phonons or spin–orbit coupling", "program": "dft", "known_error": "In our tests on 44 magnetic insulators of 3d metals, HSE06 missed the measured gap, mostly an edge of absorption, by 0.7 eV on average, and was usually too wide."}, "notes": ["Whether the gap is direct is judged in the zone of the magnetic cell, which is twice as large as the crystal's primitive cell and folds its bands.", "HSE06 can open a false gap in a magnetic chalcogenide, pnictide or intermetallic compound of V, Cr, Fe, Co or Ni that is really a metal, or make a real gap far too wide: in one of our tests three times the measured one.", "The remaining notes are on the crystal's structure and ground state.", "r²SCAN leaves the 4f electron of trivalent Ce at the Fermi level, which can make an insulator a metal. A partly filled 4f shell has several states in r²SCAN, and a calculation can end in one that is up to 0.1 eV per atom above the lowest.", "r²SCAN's large moments can open a gap in a chalcogenide or pnictide of Fe, Co or Ni that is really a metal, as FeSe is, though a real gap may also be over twice as wide.", "r²SCAN+rVV10 can choose the wrong magnetic order, or give one to a crystal that really has none."], "caution": "The crystal's structure or ground state is in some doubt; see the notes after the results.", "structure": {"cell": {"a": 4.025, "b": 13.964, "c": 10.541}, "sites": [["Rb", "4c", 0, 0.2612, 0.25], ["Ce", "4a", 0, 0, 0], ["Ni", "4c", 0, 0.536, 0.25], ["S", "4c", 0, 0.9528, 0.25], ["S", "8f", 0, 0.3774, 0.5673]], "relaxed_in": "r²SCAN+rVV10", "starting_structure": "a calculated one from the Alexandria database"}, "values": {"band_gap_eV": 1.56, "gap_type": "direct", "least_direct_gap_eV": 1.56}, "ground_state": {"method": "r²SCAN+rVV10", "program": "dft", "energy_above_hull_meV_per_atom": 28, "band_gap_eV": 0.48, "magnetic_order": "antiferromagnetic", "kind_of_order_is_decided_in_this_method": false}, "notes_on_the_results": {"notes": ["The remaining notes are on the crystal's structure and ground state.", "The magnetic order is undecided, since the lowest states are too close to rank with confidence.", "The gap depends on the order: in r²SCAN+rVV10 and on the same k-points, another state, with a net moment of 1.0 μB per formula unit, has a gap that is 0.28 eV narrower.", "Its Ce comes out tetravalent, with no moment, which is doubtful in a compound without N, O, F or Cl: in our tests Ce was trivalent in all 30 such compounds that had a gap and a measured structure, though most of their formulas ask for that. So the real crystal, if it exists, may have moments on Ce, and then a narrower gap or none, whatever the method's usual error."]}, "run_times": {"this_property": ["HSE06 single point with band energies (24 atoms, 12 k-points, bands at 6 k-points, spin-polarised): 43 min on 16 vCPUs (Intel Xeon)."]}}